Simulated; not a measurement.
{"formula": "Zn(NO3)2", "space_group": "R3", "property": "one free layer's structure and bands, and the energy to peel it off the crystal", "method": {"name": "r²SCAN+rVV10, with HSE06 for the gap that is marked so", "program": "dft", "known_error": "In our tests its exfoliation energies lay within the wide scatter of measurements for three crystals and 35% under the one measurement for a fourth, the gaps of 11 monolayers were on average a fifth narrower than tunnelling spectra give on a substrate (which itself narrows them), and the ionisation energies of three dichalcogenides were within 0.15 eV of the usual values on a substrate, so that with the narrow gaps their affinities came out 0.4 to 0.6 eV too large, while wide-gap BN's ionisation energy was 1.5 eV too small. Those tests were all without HSE06."}, "notes": ["The layer's values leave out spin–orbit coupling.", "The shortest contact between the crystal's layers is O–O.", "The layer was relaxed with about 14 Å of vacuum between its images, keeping its symmetry, and wasn't tested for distortions or unstable vibrations. Its cell is converged to about 0.3% by its stress, with any steps made between relaxations in fixed cells.", "The space group and the ground state are the bulk crystal's, as are the sizes of the errors in the later notes, though their warnings about the method hold for the layer too.", "The remaining notes are on the crystal's structure and ground state.", "The gap of an oxide of Zn, Cd, In or tetravalent Sn in r²SCAN+rVV10 is often half the real one."], "caution": "Some of these results are doubtful; see the notes after them.", "values": {"exfoliation_energy_meV_per_Å2": 19.8, "exfoliation_energy_meV_per_atom": 40, "layer_band_gap_eV": 2.08, "layer_gap_is_direct": false, "layer_least_direct_gap_eV": 3.19, "layer_valence_top_at": "K", "layer_conduction_bottom_at": "Γ", "layer_band_gap_hse06_eV": 3.52, "layer_ionisation_energy_eV": 7.44, "layer_electron_affinity_eV": 5.36, "layer_magnetic_order": "none", "layer_thickness_between_outermost_nuclei_Å": 2.59, "layer_strain_when_freed_percent": 0.2, "layer_spacing_in_the_crystal_Å": 5.2, "shortest_contact_between_layers_Å": 2.95}, "structure": {"free_layer": {"layer_group_in_its_standard_setting": "p312", "cell": {"a": 4.601, "b": 4.601, "gamma": 120.0}, "columns": ["element", "x", "y", "height_Å"], "atoms": [["Zn", 0.0, 0.0, 0.0], ["N", 0.3333, 0.6667, -1.295], ["N", 0.3333, 0.6667, 1.295], ["O", 0.0638, 0.6724, -1.29], ["O", 0.3276, 0.3913, -1.29], ["O", 0.6087, 0.9362, -1.29], ["O", 0.0638, 0.3913, 1.29], ["O", 0.3276, 0.9362, 1.29], ["O", 0.6087, 0.6724, 1.29]], "relaxed_in": "r²SCAN+rVV10"}, "bulk_crystal": {"cell": {"a": 4.59, "c": 15.607}, "sites": [["Zn", "3a", 0, 0, 0], ["N", "3a", 0, 0, 0.251], ["N", "3a", 0, 0, 0.4169], ["O", "9b", 0.0621, 0.6703, 0.9181], ["O", "9b", 0.0622, 0.3916, 0.083]], "relaxed_in": "r²SCAN+rVV10", "starting_structure": "a calculated one from the Alexandria database"}}, "ground_state": {"method": "r²SCAN+rVV10", "program": "dft", "energy_above_hull_meV_per_atom": 67, "magnetic_order": "none"}, "notes_on_the_results": {"notes": ["Where the edges lie is less sure than the gap, since other valleys may come close.", "In HSE06, by the DFT code, at the same positions and without spin–orbit coupling, the layer's gap is 3.52 eV, indirect by 1.14 eV. The crystal's gap in HSE06 is 3.52 eV.", "The remaining notes are on the crystal's structure and ground state.", "The crystal lies 67 meV per atom above another structure of this formula, one built by analogy with a form of CoN₂O₆, in space group R-3."]}, "run_times": {"this_property": ["r²SCAN+rVV10 single point, 4 runs (9 atoms): from 6 s (25 k-points, cell with vacuum) to 21 s (150 k-points) on 4 vCPUs (Intel Xeon), summing to 61 s.", "r²SCAN+rVV10 relaxation in a fixed cell, 3 runs (9 atoms, 25 k-points, cell with vacuum): from 7 s to 18 s (both of those: 5 steps) on 4 vCPUs, summing to 41 s.", "r²SCAN+rVV10 single point with band energies, 2 runs (9 atoms, 25 k-points, cell with vacuum): 14 s (bands at 37 k-points) and 24 s (bands at 31 k-points) on 4 vCPUs (Intel Xeon).", "HSE06 single point with band energies, 2 runs (9 atoms): 9 s (100 k-points, bands at 3 k-points) and 28 s (48 k-points, bands at 2 k-points) on 16 vCPUs.", "Together these used 19 vCPU-minutes."]}}